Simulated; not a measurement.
{"conductor": "Pt2Al3 (space group P-3m1)", "space_group": "P-3m1 (164)", "shape": "a free-standing wire along [2-1-10]", "atoms_in_the_bare_cut's_repeat": "Al17Pt12", "nominal_diameter_nm_at_r²SCAN's_lattice": 1.18, "series": ["The wires of Pt2Al3 (space group P-3m1) along [2-1-10]", "Conductors' bare wires of about 1.25 nm in diameter"], "about": "The ballistic conductance counts the channels that are open along the current, with the atoms at rest. It's the most that this perfect periodic structure could pass, with ideal contacts, and isn't a resistivity: a real line conducts far less once it's longer than a mean free path, and roughness can scatter its surface's states most.", "method": "Plane-wave PAW DFT in VASP, in r²SCAN, PBEsol, RPBE and PBEsol+SOC, at 450 eV, with the datasets Al and Pt, about 11 Å of vacuum and no dipole correction. The structure is r²SCAN's, and in PBEsol and RPBE it's scaled evenly to that method's own bulk volume, without being relaxed again. PBEsol+SOC adds spin–orbit coupling to PBEsol's converged potential, without further self-consistency. The self-consistent run, which gives the work function, has a Gaussian smearing of 0.06 eV, and k-points that span 60 Å or more. In its fixed potential we took the bands and their slopes at 45 k-points in r²SCAN, on a mesh that is 3 times as fine near the Fermi level. Our own script then continued each level linearly across its cell of that mesh, found the chemical potential at 300 K, and averaged the number of open channels over the electrons' energies. The bulk's values are calculated likewise, along the same direction. The nominal diameter and cross-section are those of a cylinder that holds the conductor's atoms at the bulk's mean volume for an atom. The excess energy is at 0 K, over as much of the bulk crystal as its atoms make, with the rest as Pt metal. That is a lower bound, as the conductor may form a richer compound before it can stand beside that element. 1 fΩ m² is 10⁻¹⁵ Ω m², and one quantum is 77.5 µS.", "structure_found_by": "Of the round cuts of about this diameter through the crystal, we took the one that breaks the fewest bonds for its girth and keeps near the formula, by a count of bonds and not by DFT. It keeps r²SCAN's bulk lattice along its axis, in the shortest repeat. PBEsol relaxed all its atoms, both as cut and from a shaken start with no symmetry. The shaken one ended no lower, to within 9 meV, so r²SCAN then relaxed the other. Longer repeats and other packings weren't searched, so it needn't be the lowest form, and a real wire might reconstruct or break up. r²SCAN's relaxation has 0.1 eV of smearing, and k-points that span 80 Å or more. With those it also tried a start with parallel moments and one with mixed signs. No moment of 0.1 μB stayed that lowers the cell by 3 meV, so the final runs start with no spin. r²SCAN was also searched again with its final run's settings, from parallel and mixed moments, and the lowest settled state is taken if it's over 3 meV lower, in that method alone and with no further relaxation.", "tests": "Our sums gave free electrons' exact conductance within 1% in one, two and three dimensions, but they can miscount at a node or a small gap, usually upwards, unless the mesh there is very fine. Several metals' bulk conductances are within about 1% of those that a second code, our DFT code, gave by another method, and CoSi's and CuAl2's within 3%. A finer mesh moved most tested bulks' by at most about 1%. In six wires, of Cu, Ru, Mo, NiAl, CoSi and NbAs, a cutoff of 600 eV, 5 Å more vacuum or denser k-points in the self-consistent run moved r²SCAN's conductance by at most 1.3%, its excess energy by 0.2% and its work function by 0.09 eV (2%). Two other settings matter more. ", "lab_check": "The conductance hasn't been checked against measurements. The work functions missed our check, on 24 clean faces of ten elements, in films of 1.5 nm or more, against Derry, Kern and Worth's recommended values (as arXiv:1902.07811 quotes them). On average r²SCAN's were 0.28 eV (5.9%) off, PBEsol's 0.20 eV (4.2%) and RPBE's 0.41 eV (8.7%), mostly too low, where our mark was 5%. Their changes between faces were 38 to 43% off, against a mark of 35%, though about 89% had the right sign.", "doubts": ["Some of these results are doubtful; see the notes after them."], "results": {"r²SCAN": {"ballistic_conductance_along": {"[2-1-10]": {"in_quanta_of_2e2_over_h": 5.43, "per_area_of_the_cross_section_per_fOhm_m2": 0.383, "the_bulk's_per_fOhm_m2": 0.484, "over_the_bulk's": 0.792, "quanta_with_the_chemical_potential_shifted_by_eV": {"-0.2": 5.75, "-0.1": 5.98, "+0.1": 5.63, "+0.2": 5.32}, "conductivity_over_the_bulk's_if_all_states_had_one_lifetime": 0.382}}, "density_of_states_at_the_chemical_potential_per_eV_and_atom_of_the_conductor": 0.339, "the_bulk's_density_of_states": 0.167, "work_function_eV": 4.26, "excess_energy_eV_per_atom": 0.609, "excess_energy_per_nominal_surface_J_m2": 1.81}, "PBEsol": {"lengths_scaled_by": 0.9989, "ballistic_conductance_along": {"[2-1-10]": {"in_quanta_of_2e2_over_h": 5.6, "per_area_of_the_cross_section_per_fOhm_m2": 0.396, "the_bulk's_per_fOhm_m2": 0.485, "over_the_bulk's": 0.817, "quanta_with_the_chemical_potential_shifted_by_eV": {"-0.2": 6.72, "-0.1": 6.09, "+0.1": 5.56, "+0.2": 5.55}, "conductivity_over_the_bulk's_if_all_states_had_one_lifetime": 0.383}}, "density_of_states_at_the_chemical_potential_per_eV_and_atom_of_the_conductor": 0.383, "the_bulk's_density_of_states": 0.176, "work_function_eV": 4.27, "excess_energy_eV_per_atom": 0.62, "excess_energy_per_nominal_surface_J_m2": 1.85}, "RPBE": {"lengths_scaled_by": 1.0132, "ballistic_conductance_along": {"[2-1-10]": {"in_quanta_of_2e2_over_h": 5.65, "per_area_of_the_cross_section_per_fOhm_m2": 0.389, "the_bulk's_per_fOhm_m2": 0.474, "over_the_bulk's": 0.821, "quanta_with_the_chemical_potential_shifted_by_eV": {"-0.2": 6.84, "-0.1": 6.21, "+0.1": 5.54, "+0.2": 6.04}, "conductivity_over_the_bulk's_if_all_states_had_one_lifetime": 0.38}}, "density_of_states_at_the_chemical_potential_per_eV_and_atom_of_the_conductor": 0.397, "the_bulk's_density_of_states": 0.181, "work_function_eV": 4.14, "excess_energy_eV_per_atom": 0.501, "excess_energy_per_nominal_surface_J_m2": 1.45}, "PBEsol+SOC": {"lengths_scaled_by": 0.9989, "ballistic_conductance_along": {"[2-1-10]": {"in_quanta_of_2e2_over_h": 5.3, "per_area_of_the_cross_section_per_fOhm_m2": 0.375, "the_bulk's_per_fOhm_m2": 0.478, "over_the_bulk's": 0.785, "quanta_with_the_chemical_potential_shifted_by_eV": {"-0.2": 6.81, "-0.1": 5.52, "+0.1": 5.53, "+0.2": 5.18}, "conductivity_over_the_bulk's_if_all_states_had_one_lifetime": 0.391}}, "density_of_states_at_the_chemical_potential_per_eV_and_atom_of_the_conductor": 0.346, "the_bulk's_density_of_states": 0.178}}, "agreement_on_the_conductance_per_area": {"[2-1-10]": {"range_across_methods_as_percent_of_their_mean": 6, "it_is": "below the bulk's in every method"}}, "inside_the_wire": {"about": "In r²SCAN. The shares of the conductance along [2-1-10] weigh each state by its projections on the atoms' spheres, which favour d orbitals.", "a_bond_joins_atoms_of_the_ideal_cut_within_A": 3.09, "percent_of_the_bulk's_bonds_lost": 20, "mean_change_in_a_bond's_length_percent": -1.0, "widest_distance_across_between_nuclei_A": 11.6, "percent_of_atoms_that_lost_a_bond": 69, "percent_of_the_conductance_on_those": 79}, "structure_in_r²SCAN": {"repeat_A": [[4.2083, 0.0, 0.0]], "currents'_directions": {"[2-1-10]": [1.0, 0.0, 0.0]}, "atoms_A": [["Al", 2.104, 5.566, 8.892], ["Al", 0.0, 6.86, 10.481], ["Pt", 2.104, 5.573, 11.383], ["Pt", 0.0, 6.666, 8.025], ["Al", 2.104, 3.19, 10.487], ["Al", 0.0, 4.376, 12.094], ["Al", 0.0, 4.307, 6.965], ["Pt", 2.104, 3.178, 8.057], ["Al", 2.104, 7.938, 12.313], ["Al", 2.104, 8.008, 6.885], ["Al", 0.0, 9.194, 8.795], ["Pt", 2.104, 5.587, 6.203], ["Pt", 0.0, 6.73, 13.17], ["Pt", 0.0, 9.246, 11.271], ["Al", 0.0, 2.066, 8.934], ["Pt", 0.0, 1.881, 11.447], ["Pt", 2.104, 3.192, 13.207], ["Al", 2.104, 5.591, 14.021], ["Al", 0.0, 6.751, 5.397], ["Al", 2.104, 10.269, 10.434], ["Pt", 0.0, 9.111, 6.259], ["Pt", 2.104, 10.208, 7.983], ["Al", 2.104, 3.201, 5.405], ["Pt", 0.0, 1.886, 6.407], ["Al", 0.0, 9.197, 13.898], ["Pt", 2.104, 10.188, 13.034], ["Al", 2.104, 0.772, 11.897], ["Al", 2.104, 0.724, 6.398], ["Al", 0.0, 2.396, 14.053]]}, "notes_on_the_results": {"doubts": ["An atom moved by 0.6 Å from the ideal cut, so this has partly rebuilt itself, and may no longer have the named faces or the crystal's packing."]}, "run_times": ["r²SCAN relaxation of a bulk crystal, in VASP, 4 runs (1 to 5 atoms): 14 to 203 s each on 16 vCPUs (AMD EPYC, Intel Xeon).", "r²SCAN bands of a bulk crystal, in VASP (5 atoms): 246 s on 32 vCPUs (AMD EPYC).", "PBEsol relaxation of a bulk crystal, in VASP, 4 runs (1 to 5 atoms): 8 to 69 s each on 16 vCPUs (AMD EPYC).", "PBEsol bands of a bulk crystal, in VASP (5 atoms): 150 s on 32 vCPUs (Intel Xeon).", "RPBE relaxation of a bulk crystal, in VASP, 4 runs (1 to 5 atoms): 6 to 86 s each on 16 vCPUs (AMD EPYC).", "RPBE bands of a bulk crystal, in VASP (5 atoms): 104 s on 32 vCPUs (AMD EPYC).", "PBEsol bands with spin–orbit coupling of a bulk crystal, in VASP (5 atoms): 819 s on 32 vCPUs (AMD EPYC).", "PBEsol relaxation of a wire, in VASP, 2 runs (29 atoms): 655 to 692 s each on 32 vCPUs (AMD EPYC).", "r²SCAN relaxation of a wire, in VASP (29 atoms): 1,543 s on 32 vCPUs (AMD EPYC).", "r²SCAN single point of a wire, in VASP, 4 runs (29 atoms): 1,043 to 1,259 s each on 32 vCPUs (AMD EPYC).", "r²SCAN bands of a wire, in VASP (29 atoms): 1,575 s on 32 vCPUs (AMD EPYC).", "r²SCAN single point of a bulk crystal, in VASP, 2 runs (1 to 5 atoms): 14 to 490 s each on 16 vCPUs (AMD EPYC).", "PBEsol bands of a wire, in VASP (29 atoms): 1,249 s on 32 vCPUs (AMD EPYC).", "PBEsol single point of a bulk crystal, in VASP, 2 runs (1 to 5 atoms): 10 to 208 s each on 16 vCPUs (AMD EPYC).", "RPBE bands of a wire, in VASP (29 atoms): 1,201 s on 32 vCPUs (AMD EPYC).", "RPBE single point of a bulk crystal, in VASP, 2 runs (1 to 5 atoms): 28 to 136 s each on 16 vCPUs (AMD EPYC, Intel Xeon).", "PBEsol bands with spin–orbit coupling of a wire, in VASP (29 atoms): 3,567 s on 32 vCPUs (AMD EPYC)."]}